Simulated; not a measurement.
{"formula": "Ta4Cr9", "space_group": "R-3m", "property": "magnetic moments under pressure", "method": {"name": "r²SCAN, from cells of slightly less and more volume with the shape and atoms relaxed, at 0 K", "program": "dft", "known_error": "In our tests of r²SCAN on three strongly magnetic metals, the net moment's fall with pressure was within 12% of the measured one in two of them, but three times too small in YFe₂, and in 29 crystals whose d ln m/d ln V was 1 or more, another meta-GGA found no magnetic order in half, and typically differed by a factor of two in the rest."}, "notes": ["The values leave out spin–orbit coupling.", "The remaining notes are on the crystal's structure and ground state.", "r²SCAN puts the magnetic metals Cr, Fe and Co too low in energy beside many of their compounds, so one that has been made can seem unstable, most of all where that element is among its competing phases.", "r²SCAN can give a metal moments that are too large, or that the real one lacks, and can choose the wrong order."], "values": {"log_moment_slope_with_log_volume": 4.75, "hydrostatic_bulk_modulus_GPa": 221}, "structure": {"cell": {"a": 4.809, "c": 26.631}, "sites": [["Ta", "6c", 0, 0, 0.1673], ["Ta", "6c", 0, 0, 0.3524], ["Cr", "3a", 0, 0, 0], ["Cr", "6c", 0, 0, 0.4565], ["Cr", "18h", 0.1654, 0.8346, 0.7424]], "relaxed_in": "r²SCAN", "starting_structure": "a calculated one from the Open Quantum Materials Database"}, "ground_state": {"method": "r²SCAN", "program": "dft", "energy_above_hull_meV_per_atom": 152, "magnetic_order": "antiferromagnetic"}, "notes_on_the_results": {"notes": ["With 2% less and more volume (steps of 0.02 in ln V), and the shape and atoms relaxed, in the same magnetic order, the pressure changes by +4.59 and −4.23 GPa, which is a bulk modulus of 221 GPa. Each 1% of volume changes a by 0.35% and c by 0.30%.", "The integral of the spin density's size, which is 0.45 μB per atom, changes by −9.75% when squeezed and by +9.24% when stretched, so d ln m/d ln V is 4.75."]}, "run_times": {"this_property": ["r²SCAN relaxation in a fixed cell, 5 runs (26 atoms, 289 k-points, spin-polarised): from 47 s (2 steps) to 1.7 min (3 steps) on 16 vCPUs (Intel Xeon), summing to 6.5 min."]}}